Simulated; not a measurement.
{"formula": "MgPd14Pt", "space_group": "P4/mmm", "property": "electric field gradients and quadrupole couplings", "method": {"name": "r²SCAN", "program": "our DFT code", "known_error": "These runs use our DFT code's usual PAW data, as the ground state did."}, "notes": ["The gradients are for atoms at rest. Vzz is the tensor's principal value of largest size. A coupling is the size of eQVzz/h, for the isotope's tabulated quadrupole moment Q (Stone, IAEA, INDC(NDS)-0833, 2021). A site's number counts its element's sites in the structure's order.", "Spin–orbit coupling is left out, which can move the gradients at and beside Pt. In our tests it moved some heavy elements' by next to nothing, and Bi's in Bi₂Se₃ by over half.", "We haven't compared a gradient at Pt with measurement, so the known error doesn't cover it.", "The gradients are those of the magnetic state, whose order, uneven filling of the orbitals or slight distortion can give a site a gradient or an asymmetry that the structure's symmetry forbids. Where it makes a site's atoms differ, the largest is given. An NQR line leaves out the hyperfine field of that order, which would split it.", "The remaining notes are on the crystal's structure and ground state.", "The magnetic orders were compared without spin–orbit coupling, which is strong on Pt, and can change which is lowest."], "caution": "Some of these results are doubtful; see the notes after them.", "values": {"sites": {"Mg": {"Vzz_1e21_V_per_m2": -0.24, "asymmetry": 0.0, "isotope": "25Mg", "quadrupole_coupling_size_MHz": 1.15, "highest_NQR_line_MHz": 0.344}, "Pd1": {"Vzz_1e21_V_per_m2": -2.2, "asymmetry": 0.0, "isotope": "105Pd", "quadrupole_coupling_size_MHz": 35.0, "highest_NQR_line_MHz": 10.5}, "Pd2": {"Vzz_1e21_V_per_m2": -2.34, "asymmetry": 0.0, "isotope": "105Pd", "quadrupole_coupling_size_MHz": 37.3, "highest_NQR_line_MHz": 11.2}, "Pd3": {"Vzz_1e21_V_per_m2": 0.5, "asymmetry": 0.65, "isotope": "105Pd", "quadrupole_coupling_size_MHz": 7.91, "highest_NQR_line_MHz": 2.22}, "Pd4": {"Vzz_1e21_V_per_m2": 2.51, "asymmetry": 0.1, "isotope": "105Pd", "quadrupole_coupling_size_MHz": 40.0, "highest_NQR_line_MHz": 12.0}, "Pd5": {"Vzz_1e21_V_per_m2": -0.49, "asymmetry": 0.23, "isotope": "105Pd", "quadrupole_coupling_size_MHz": 7.88, "highest_NQR_line_MHz": 2.34}, "Pt": {"Vzz_1e21_V_per_m2": 2.42, "asymmetry": 0.0, "Vzz_axis": "along c"}}}, "structure": {"cell": {"a": 5.52, "c": 7.879}, "sites": [["Mg", "1a", 0, 0, 0], ["Pd", "1b", 0, 0, 0.5], ["Pd", "1d", 0.5, 0.5, 0.5], ["Pd", "2e", 0, 0.5, 0.5], ["Pd", "2f", 0, 0.5, 0], ["Pd", "8r", 0.2499, 0.2499, 0.2489], ["Pt", "1c", 0.5, 0.5, 0]], "relaxed_in": "r²SCAN", "starting_structure": "a calculated one from the Alexandria database"}, "ground_state": {"method": "r²SCAN", "program": "our DFT code", "energy_above_hull_meV_per_atom": 9, "magnetic_order": "ferromagnetic"}, "notes_on_the_results": {"notes": ["By Löwdin's projections in our DFT code, Pt's d orbitals hold 8.97 electrons, and dxy + dx²−y² − (dxz + dyz)/2 − dz² is +0.02, with z along the axis of Vzz. These counts move charge from anions to cations, so they compare only between sites with like neighbours, and to about 0.03 electron. A positive imbalance makes Vzz more positive, but uneven p orbitals, which aren't counted, often outweigh it.", "The gradient at Pd1, Pd2, Pd3, Pd4, Pd5 and Pt is what is left of large parts that cancel. In our repeats of gradients over 0.3 × 10²¹ V/m² that passed our other checks, our DFT code's and VASP's sizes differed by over a quarter at 3 of 36 sites of Pd.", "At Mg, Pd1, Pd2, Pd3, Pd4 and Pd5, a coarser mesh of k-points may change the gradient by up to a quarter, or by 0.04 × 10²¹ V/m² where it is small.", "The remaining notes are on the crystal's structure and ground state.", "DFT often gives a metal weak moments that the real one lacks, so this one's may not be real."]}, "run_times": {"this_property": ["Our DFT code, r²SCAN single point with electric field gradients (16 atoms, 768 k-points, spin-polarised): 96 s on 16 vCPUs (Intel Xeon).", "Our DFT code, r²SCAN single point with electric field gradients on a coarser k-mesh as a check (16 atoms, 392 k-points, spin-polarised): 3.4 min on 4 vCPUs (Intel Xeon).", "Our DFT code, r²SCAN single point (16 atoms, 864 k-points, spin-polarised): 96 s on 16 vCPUs (Intel Xeon).", "Together these used 65 vCPU-minutes."]}}